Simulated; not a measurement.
{"formula": "MgZn4S5", "space_group": "P3m1", "property": "point defect", "of": {"defect": "Gd on Zn's site", "site": ["Zn", "1b", "1/3", "2/3", 0.1022]}, "method": {"name": "HSE06 supercell at one k-point, with the atoms held where r²SCAN left them after a search in PBEsol, and corrected for its size, with the 4f electrons of Gd held in the core, as many as Gd³⁺ has", "program": "VASP 6.6.1, with our DFT code for the band gap and the permittivities, and pydefect 0.10.1 for the correction", "known_error": "This sort of defect wasn't checked systematically, but donors' levels deeper than 0.1 eV were 0.3 eV from measured ones on average, and anion vacancies' 0.5 eV; any level at which the 4f shell of Gd gains or loses an electron is missing, and so is any charge that needs one."}, "notes": ["Only the nearest neighbours are listed, so longer bonds may be left out.", "The remaining notes are on the crystal's structure and ground state.", "The gap in r²SCAN is typically 20 to 30% too narrow, by our tests."], "caution": "Some of these results are doubtful; see the notes after them.", "values": {"host_band_gap_eV": 3.45, "stable_charges": [1, 0], "further_charges_may_be_stable": true, "transition_levels": [{"charges": "+1/0", "above_valence_band_eV": 3.4, "below_conduction_band_eV": 0.05, "kind": "shallow donor"}]}, "structure": {"cell": {"a": 3.844, "c": 31.549}, "sites": [["Mg", "1a", 0, 0, 0], ["Mg", "1a", 0, 0, 0.2048], ["Zn", "1a", 0, 0, 0.4055], ["Zn", "1a", 0, 0, 0.6023], ["Zn", "1a", 0, 0, 0.7991], ["Zn", "1b", "1/3", "2/3", 0.1022], ["Zn", "1b", "1/3", "2/3", 0.3071], ["Zn", "1b", "1/3", "2/3", 0.5039], ["Zn", "1b", "1/3", "2/3", 0.7007], ["Zn", "1b", "1/3", "2/3", 0.8974], ["S", "1a", 0, 0, 0.1269], ["S", "1a", 0, 0, 0.3313], ["S", "1a", 0, 0, 0.5281], ["S", "1a", 0, 0, 0.725], ["S", "1a", 0, 0, 0.9221], ["S", "1b", "1/3", "2/3", 0.0283], ["S", "1b", "1/3", "2/3", 0.2331], ["S", "1b", "1/3", "2/3", 0.4297], ["S", "1b", "1/3", "2/3", 0.6266], ["S", "1b", "1/3", "2/3", 0.8233]], "relaxed_in": "r²SCAN", "starting_structure": "a calculated one from the Alexandria database"}, "ground_state": {"method": "r²SCAN", "program": "our DFT code", "energy_above_hull_meV_per_atom": 18, "magnetic_order": "none"}, "notes_on_the_results": {"notes": ["Charges from +1 to −1 were calculated, in a supercell of 180 atoms whose images lie 11.5 Å apart. There, at one mean-value k-point, away from Γ, VASP relaxed 13 defect structures with PBEsol, and then, with r²SCAN, the best at each charge that the defect held. A relaxation stops, often at its first step in the second functional, once it is predicted to gain under 4 meV more in the first or 8 meV in the second, and that gain is counted. One that runs out of steps may have up to 50 meV left. The size correction (after Kumagai and Oba) uses a static permittivity of 8.0 to 8.2 by axis. Of three sites it is on the one that is lowest at a charge of +1, by 0.01 and 0.03 eV in PBEsol. Its other charges were started only there, and on another site its levels may differ. Of the eight sites that Zn has, only three were calculated.", "VASP then ran HSE06 on four of the defect's structures and on the perfect cell, with the atoms held. Those are the states that were stable in r²SCAN or might become so, and the hybrid hasn't tested any other charge. The valence-band top is the perfect cell's highest level, moved by r²SCAN's step from its k-point to the true top, and the gap of 3.5 eV is HSE06's by our DFT code.", "As the Fermi level rises through the gap, the defect's charge goes from +1 to 0. (+1/0) is shallow: no deeper state of its electron was found, and a hydrogen-like model with a calculated band mass of 0.22 free-electron masses binds it by roughly 0.046 eV. No negative state was found to be stable in the gap (but no starting structure put a second electron into the first one's distortion).", "Counting from the valence-band top, the study from r²SCAN's energies, in the same gap, has (+1/0) at 3.26 eV. That study's energy at a charge of 0 isn't plain r²SCAN's, whose self-interaction tends to spread a carrier. The trapped electron's energy is taken from its orbital, as calculated in the same structure without that carrier.", "At a charge of +1, it has 4 S at 2.60 Å, where Zn had 4 S at 2.35 Å.", "The 4f electrons of Gd are held in the core, so any band edge, level or trapping that they would bring is left out. At a charge of −1 the extra electrons spread widely from each of the search's usual starting structures that settled in PBEsol, whose conduction band lies too low. So four distorted starting structures were relaxed again at a k-point where that band lies 0.68 eV higher. The lowest structure that kept those electrons localised was relaxed in r²SCAN at the usual k-point, and kept them there too.", "A shallow level's depth isn't the hybrid's own, since the model takes its mass and permittivity from the study in r²SCAN. HSE06 often makes so wide a gap too narrow, by a few tenths of an eV or, in the widest, by over 2 eV, so levels may lie further from one edge or both than is given, and one just inside the true gap may be missed."]}, "run_times": {"this_property": ["Our DFT code, r²SCAN single point (20 atoms, 36 k-points): 17 s on 4 vCPUs (AMD EPYC).", "Our DFT code, HSE06 single point (20 atoms, 36 k-points): 94 s on 16 vCPUs (AMD EPYC).", "Our DFT code, r²SCAN single point with band energies (20 atoms, 64 k-points, bands at 4 k-points): 37 s on 4 vCPUs (AMD EPYC).", "Our DFT code, r²SCAN DFPT Γ-point phonons, permittivity and Born charges with their ground state (20 atoms, 49 k-points, further k-points of its own for the field's response): 2.1 min on 16 vCPUs (AMD EPYC).", "pydefect, finite-size charge corrections, 20 runs: 3 to 5 s each on 4 vCPUs, summing to 73 s.", "Its runs, timed or not, include those on the perfect crystal, and the semilocal search for the defect's structures."]}}